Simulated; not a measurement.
{"formula": "Ca2FeNi3P4", "space_group": "P-4m2", "property": "electric field gradients and quadrupole couplings", "method": {"name": "r²SCAN", "program": "our DFT code", "known_error": "In our tests on 74 crystals, none a known magnet or with a U, 83 quadrupole couplings lay typically 10% from the measured ones, but small ones can be far off, and in four salts with nearly degenerate d orbitals Fe's Mössbauer splittings were mostly 1.6 to 3 times too large."}, "notes": ["The gradients are for atoms at rest. Vzz is the tensor's principal value of largest size. A coupling is the size of eQVzz/h, for the isotope's tabulated quadrupole moment Q (Stone, IAEA, INDC(NDS)-0833, 2021). A site's number counts its element's sites in the structure's order.", "The gradients are those of the magnetic state, whose order, uneven filling of the orbitals or slight distortion can give a site a gradient or an asymmetry that the structure's symmetry forbids. Where it makes a site's atoms differ, the largest is given. An NQR line leaves out the hyperfine field of that order, which would split it.", "The remaining notes are on the crystal's structure and ground state.", "r²SCAN puts the magnetic metals Cr, Fe and Co too low in energy beside many of their compounds, so one that has been made can seem unstable, most of all where that element is among its competing phases.", "r²SCAN can give a metal moments that are too large, or that the real one lacks, and can choose the wrong order."], "caution": "Some of these results are doubtful; see the notes after them.", "structure": {"cell": {"a": 3.95, "c": 9.335}, "sites": [["Ca", "2g", 0, 0.5, 0.2571], ["Fe", "1a", 0, 0, 0], ["Ni", "1b", 0.5, 0.5, 0], ["Ni", "2g", 0, 0.5, 0.6157], ["P", "1c", 0.5, 0.5, 0.5], ["P", "1d", 0, 0, 0.5], ["P", "2g", 0, 0.5, 0.8665]], "relaxed_in": "r²SCAN", "starting_structure": "a calculated one from the Alexandria database"}, "values": {"sites": {"Ca": {"Vzz_1e21_V_per_m2": 0.44, "asymmetry": 0.12, "Vzz_axis": "along c (towards a neighbouring Ni)", "isotope": "43Ca", "quadrupole_coupling_size_MHz": 0.433, "highest_NQR_line_MHz": 0.093}, "Fe": {"Vzz_1e21_V_per_m2": -0.1, "asymmetry": 0.0}, "Ni1": {"Vzz_1e21_V_per_m2": -0.88, "asymmetry": 0.0, "isotope": "61Ni", "quadrupole_coupling_size_MHz": 3.45, "highest_NQR_line_MHz": 1.72}, "Ni2": {"Vzz_1e21_V_per_m2": -3.02, "asymmetry": 0.01, "isotope": "61Ni", "quadrupole_coupling_size_MHz": 11.8, "highest_NQR_line_MHz": 5.92}, "P1": {"Vzz_1e21_V_per_m2": -6.76, "asymmetry": 0.0}, "P2": {"Vzz_1e21_V_per_m2": -6.87, "asymmetry": 0.0}, "P3": {"Vzz_1e21_V_per_m2": -1.03, "asymmetry": 0.84}}}, "ground_state": {"method": "r²SCAN", "program": "our DFT code", "energy_above_hull_meV_per_atom": 39, "magnetic_order": "antiferromagnetic"}, "notes_on_the_results": {"notes": ["The gradient at Ni1 and Ni2 is less sure than the known error says. In our repeats of gradients over 0.3 × 10²¹ V/m² that passed our other checks, our DFT code's and VASP's sizes differed by over a quarter at 17 of 48 sites of Ni and 12 of 44 of Ir, against 4% of all others.", "At Fe, Ni1, Ni2, P1, P2 and P3, a coarser mesh of k-points may change the gradient by up to a quarter, or by 0.04 × 10²¹ V/m² where it is small.", "Where the asymmetry is near 1, Vzz's sign and axis say little."]}, "run_times": {"this_property": ["Our DFT code, r²SCAN single point with electric field gradients, 2 runs (20 atoms, spin-polarised): 77 s (392 k-points) and 2.4 min (800 k-points) on 16 vCPUs (AMD EPYC)."]}}